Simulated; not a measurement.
{"formula": "RbBa2Mg2F9", "space_group": "R3m", "property": "refractive index and optical absorption", "method": {"name": "r²SCAN by independent particles, moved to HSE06's gap, without excitons, local fields, phonons or spin–orbit coupling", "program": "dft", "known_error": "In our tests on 54 crystals with direct gaps over 1.2 eV, it missed the refractive index measured below the gap by 3% on average, while Abbe numbers were about a quarter too high, and absorption near the edge was often only half the measured."}, "notes": ["The onsets rest on HSE06's gap, which is too narrow in such halides, and leave out excitons, which lower a real edge and so take back part of that error. In our tests on five, that gap lay from 1.5 eV under the measured edge of absorption to 0.3 above it.", "The remaining notes are on the crystal's structure and ground state.", "The gap of a halide in r²SCAN is typically 25 to 35% too narrow, by our tests."], "values": {"refractive_index_at_long_wavelengths": 1.51, "electronic_permittivity": 2.27, "refractive_index_at_589_nm": 1.51, "birefringence_at_long_wavelengths": 0.002, "birefringence_at_589_nm": 0.002, "abbe_number": 100, "onset_of_direct_absorption_at_1_per_μm_eV": 9.49, "onset_above_band_gap_eV": 0.02, "onset_of_direct_absorption_at_10_per_μm_eV": 10.26, "direct_absorption_at_589_nm_per_μm": 0, "efficiency_of_an_ideal_solar_cell_0.5_μm_thick_by_direct_absorption_percent": 0.0}, "structure": {"cell": {"a": 5.774, "c": 20.891}, "sites": [["Rb", "3a", 0, 0, 0], ["Ba", "3a", 0, 0, 0.2129], ["Ba", "3a", 0, 0, 0.4174], ["Mg", "3a", 0, 0, 0.6056], ["Mg", "3a", 0, 0, 0.8226], ["F", "9b", 0.1632, 0.8368, 0.5444], ["F", "9b", 0.164, 0.836, 0.3166], ["F", "9b", 0.1667, 0.8333, 0.7763]], "relaxed_in": "r²SCAN", "starting_structure": "a calculated one, made by putting other elements into a structure from the Materials Project or the Crystallography Open Database and relaxing it with the learned potential PET-OMat"}, "ground_state": {"method": "r²SCAN", "program": "dft", "energy_above_hull_meV_per_atom": 11, "magnetic_order": "none"}, "notes_on_the_results": {"notes": ["Every transition is moved up by 1.22 eV, which makes the least direct gap 9.47 eV, as in HSE06. That is also its band gap.", "The transition across r²SCAN's least direct gap, at Γ, is allowed: its Kane energy 2|p|²/m is 4.92 eV, as a mean over polarisations (3.8 across c and 7.1 along c). That is summed over the 3 transitions within about 0.03 eV of the lowest.", "The polarisations' onsets lie close together: their spread, from where one reaches 1 per μm to where all do, is 0.02 eV.", "Up to 16 eV, the mean ε₂, smoothed by 0.1 eV, has a peak of 3.0 at 11.8 eV."]}, "run_times": {"this_property": ["HSE06 single point with band energies (14 atoms, 25 k-points, bands at 3 k-points): 19 s on 16 vCPUs (Intel Xeon).", "r²SCAN single point with independent-particle optics (14 atoms, 108 k-points, 119 bands, k·p interpolation between the k-points): 88 s on 4 vCPUs (Intel Xeon).", "r²SCAN single point with independent-particle optics (14 atoms, 108 k-points, 1 k-point for the optics, 45 empty bands): 31 s on 4 vCPUs (Intel Xeon).", "Together these used 13 vCPU-minutes."]}}